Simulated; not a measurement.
{"formula": "C12H24MnN6O8", "space_group": "P-1", "property": "magnetic ground state among collinear orders", "method": {"name": "r²SCAN+rVV10", "program": "dft", "known_error": "On insulators without a U in our tests, it told rightly whether a magnet has a net moment or is an antiferromagnet in 124 of 135, missed measured ordered moments by 0.4 μB on average, and gave an order to 9 of 22 that really have none. Its competing phases and elements may have used any of our builds. Put on one zero, their energies agreed within 0.13 meV per atom in nine of ten, but about one magnetic run in fifty ended in another state."}, "notes": ["The moments are spins alone, and a site's is that within a sphere whose radius is about 0.4 of its atom's shortest bond.", "Without a U, the gap in r²SCAN+rVV10 of a compound with moments on an open d shell can be several times too narrow."], "caution": "Some of these results are doubtful; see the notes after them.", "structure": {"cell": {"a": 6.907, "b": 8.558, "c": 9.054, "alpha": 100.74, "beta": 97.19, "gamma": 117.03}, "sites": [["N", "2i", 0.1004, 0.4894, 0.6643], ["N", "2i", 0.1709, 0.2897, 0.9694], ["N", "2i", 0.2496, 0.6253, 0.9276], ["H", "2i", 0.0439, 0.8543, 0.6581], ["H", "2i", 0.0415, 0.1849, 0.7329], ["H", "2i", 0.016, 0.3743, 0.5736], ["H", "2i", 0.1156, 0.6095, 0.6511], ["H", "2i", 0.2855, 0.8789, 0.648], ["H", "2i", 0.2576, 0.8362, 0.9326], ["H", "2i", 0.3097, 0.425, 0.2037], ["H", "2i", 0.3671, 0.0106, 0.0702], ["H", "2i", 0.3128, 0.136, 0.5553], ["H", "2i", 0.3842, 0.7299, 0.1628], ["H", "2i", 0.3599, 0.3444, 0.5179], ["H", "2i", 0.4166, 0.7085, 0.4588], ["Mn", "1a", 0, 0, 0], ["C", "2i", 0.1193, 0.3064, 0.8299], ["C", "2i", 0.1574, 0.476, 0.8065], ["C", "2i", 0.2688, 0.4409, 0.09], ["C", "2i", 0.3072, 0.6067, 0.0669], ["C", "2i", 0.3348, 0.1396, 0.3254], ["C", "2i", 0.4046, 0.2368, 0.4958], ["O", "2i", 0.1293, 0.8251, 0.5899], ["O", "2i", 0.1537, 0.1195, 0.2472], ["O", "2i", 0.2742, 0.9604, 0.9626], ["O", "2i", 0.451, 0.0788, 0.2676]], "relaxed_in": "r²SCAN+rVV10", "starting_structure": "a measured one from the Crystallography Open Database"}, "values": {"magnetic_order": "ferromagnetic", "kind_of_order_is_decided_in_this_method": false, "net_moment_μB_per_formula_unit": 5.0, "magnetisation_T": 0.13, "site_moments_μB": {"Mn": 4.18}, "list_of_orders": [{"order": "spins opposed in all of the Mn–Mn pairs at 6.91 Å, all at 8.20 Å and none at 9.05 Å", "energy_meV_per_magnetic_atom": -0.4}, {"order": "spins opposed in all of the Mn–Mn pairs at 6.91 Å, all at 8.20 Å and all at 9.05 Å", "energy_meV_per_magnetic_atom": -0.4}, {"order": "spins opposed in all of the Mn–Mn pairs at 6.91 Å, none at 8.20 Å and all at 9.05 Å", "energy_meV_per_magnetic_atom": -0.4}, {"order": "spins opposed in all of the Mn–Mn pairs at 6.91 Å, none at 8.20 Å and none at 9.05 Å", "energy_meV_per_magnetic_atom": -0.4}, {"order": "parallel spins", "energy_meV_per_magnetic_atom": 0}]}, "ground_state": {"method": "r²SCAN+rVV10", "program": "dft", "energy_above_hull_meV_per_atom": 132}, "notes_on_the_results": {"notes": ["By their coarse meshes of k-points, the list's energies can be several meV off.", "The lowest orders that were compared lie within 1 meV per magnetic atom of each other, so in this method the crystal would order only below about 10 K, if at all, unless other pairs of spins couple more strongly.", "Its volume ends 8% smaller than in the measured structure from which it began. The calculation leaves out thermal and zero-point expansion.", "The magnetic order is undecided, since the lowest states are too close to rank with confidence. One of them has opposed spins and no net moment, and the values are for another.", "No state is clearly lower than this one, of those found from 12 collinear starts. The list's distances and energies, per Mn, are from rougher runs with fewer k-points, on the structure relaxed from parallel spins. With the full k-points, and relaxed only where that promised a gain, the best other state lies 0.4 meV per Mn lower. That is so slight that parallel spins are shown by convention. The gap depends on the order: in r²SCAN+rVV10 and on the same k-points, another state, with opposed spins and no net moment, has a gap that is 0.17 eV wider. The list leaves out further states, from −0.1 up.", "Holding a net 1 μB per Mn in place of 5 costs 1.8 eV with no atom moved, so that wasn't relaxed. Holding a net 3 μB per Mn in place of 5 costs 1.6 eV with no atom moved, so that wasn't relaxed."]}}